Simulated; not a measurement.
{"series": "surface segregation, as the strain changes (dopant: As; crystal: Ge; face: (001)-2×1; cover: none; in a cell of four dimers)", "what_changes": "the strain", "about": "These values are gathered from the members' own records, and the series may have further members that aren't given here. A pair of members is compared in the methods that have both. The methods disagree on it if two put it in opposite orders, each by more than any stated margin, and it's otherwise too close to tell if one is within that margin. Signs are counted likewise. A percentage is null where the mean size is within the margin. Agreement between methods doesn't show that they're right.", "quantities": [{"quantity": "the segregation energy from a deep layer to the lowest site in the outermost layer of the atoms that it replaces, with any cover left in place, in eV", "methods_and_checks": ["Plane-wave PAW DFT on slabs in the DFT code, with no zero-point terms. The structures were relaxed with r²SCAN+rVV10, and any other method is a single point on those. This sort of step missed our check against measurements. Against 6 measured segregation enthalpies on Si(001) and Ge(001), r²SCAN+rVV10 was off by 0.29 eV on average (53% of their mean size), and too low in 4. On the same structures the error was 0.30 eV (53%) in HSE06-D3(BJ), 0.26 eV (47%) in rev-vdW-DF2, 0.28 eV (51%) in RPBE. Of 9 differences over 0.3 eV between those cases, r²SCAN+rVV10 had the right sign in 8, and was off by 0.39 eV (72%) on average. The references are all one laboratory's, from growth that may not have reached equilibrium, and no compound was checked. RPBE has no dispersion term, so can put a state that dispersion binds, as it does a large adsorbed molecule, far too high. The methods' agreement is therefore also counted without it. "], "members": [{"member": "strained by −3.0% in its plane", "note": "Its own record lists a doubt.", "r²SCAN+rVV10": -1.4, "HSE06-D3(BJ)": -1.23, "rev-vdW-DF2": -1.38, "RPBE": -1.48}, {"member": "none", "r²SCAN+rVV10": -0.99, "HSE06-D3(BJ)": -0.95, "rev-vdW-DF2": -0.76, "RPBE": -0.76}], "agreement": {"margin": 0.03, "all methods but RPBE": {"on_each_member's_sign": {"agree": 2, "disagree": 0}, "on_each_pair's_order": {"agree": 1, "disagree": 0}}, "all methods": {"on_each_member's_sign": {"agree": 2, "disagree": 0}, "on_each_pair's_order": {"agree": 1, "disagree": 0}}, "HSE06-D3(BJ) against r²SCAN+rVV10": {"on_each_member's_sign": {"agree": 2, "disagree": 0}, "on_each_pair's_order": {"agree": 1, "disagree": 0}, "mean_difference": 0.105, "mean_absolute_difference_as_percent_of_the_mean_size": 8.8, "mean_absolute_difference_in_changes_between_members_as_percent_of_their_mean_size": 31.7}, "rev-vdW-DF2 against r²SCAN+rVV10": {"on_each_member's_sign": {"agree": 2, "disagree": 0}, "on_each_pair's_order": {"agree": 1, "disagree": 0}, "mean_difference": 0.125, "mean_absolute_difference_as_percent_of_the_mean_size": 10.5, "mean_absolute_difference_in_changes_between_members_as_percent_of_their_mean_size": 51.2}, "RPBE against r²SCAN+rVV10": {"on_each_member's_sign": {"agree": 2, "disagree": 0}, "on_each_pair's_order": {"agree": 1, "disagree": 0}, "mean_difference": 0.075, "mean_absolute_difference_as_percent_of_the_mean_size": 13.0, "mean_absolute_difference_in_changes_between_members_as_percent_of_their_mean_size": 75.6}}}, {"quantity": "the segregation energy from a deep layer to the lowest site in the second outermost layer of the atoms that it replaces, with any cover left in place, in eV", "methods_and_checks": ["Plane-wave PAW DFT on slabs in the DFT code, with no zero-point terms. The structures were relaxed with r²SCAN+rVV10, and any other method is a single point on those. This sort of step missed our check against measurements. Against 6 measured segregation enthalpies on Si(001) and Ge(001), r²SCAN+rVV10 was off by 0.29 eV on average (53% of their mean size), and too low in 4. On the same structures the error was 0.30 eV (53%) in HSE06-D3(BJ), 0.26 eV (47%) in rev-vdW-DF2, 0.28 eV (51%) in RPBE. Of 9 differences over 0.3 eV between those cases, r²SCAN+rVV10 had the right sign in 8, and was off by 0.39 eV (72%) on average. The references are all one laboratory's, from growth that may not have reached equilibrium, and no compound was checked. RPBE has no dispersion term, so can put a state that dispersion binds, as it does a large adsorbed molecule, far too high. The methods' agreement is therefore also counted without it. "], "members": [{"member": "strained by −3.0% in its plane", "note": "Its own record lists a doubt.", "HSE06-D3(BJ)": -0.56, "rev-vdW-DF2": -0.84, "RPBE": -0.92}, {"member": "none", "r²SCAN+rVV10": -0.55, "HSE06-D3(BJ)": -0.57, "rev-vdW-DF2": -0.46, "RPBE": -0.45}]}]}